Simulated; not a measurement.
{"formula": "K2PaTe3", "space_group": "C2/m", "property": "refractive index and optical absorption", "method": {"name": "r²SCAN+rVV10 by independent particles, moved to HSE06's gap, without excitons, local fields, phonons or spin–orbit coupling", "program": "dft", "known_error": "We have no test on magnets, and in our tests on 54 other crystals with direct gaps over 1.2 eV, it missed the refractive index measured below the gap by 3% on average."}, "notes": ["Spin–orbit coupling, which is left out, splits a partly filled f shell, and may change the gap and this spectrum markedly.", "The onsets share the error of HSE06's gap. We have no test on such magnets, and in our tests on four magnetic dioxides of actinides HSE06 missed the measured gap by 0.3 eV on average.", "The remaining notes are on the crystal's structure and ground state.", "Few compounds of Pa have been made, so a missing competing phase is likelier than usual.", "A partly filled 5f shell has several states in r²SCAN, and a calculation can end in one that is up to 0.1 eV per atom above the lowest, with another gap and another ranking of the magnetic orders.", "With moments on an open 5f shell, the gap in r²SCAN+rVV10 was typically one to two thirds of HSE06's in our tests, both without spin–orbit coupling, which may narrow them.", "With spin–orbit coupling a gap in r²SCAN+rVV10 is usually too narrow, so it needn't be nearer the real one than the gap without.", "r²SCAN+rVV10 can choose the wrong magnetic order, or give one to a crystal that really has none."], "caution": "Some of these results are doubtful; see the notes after them.", "structure": {"cell": {"a": 8.078, "b": 13.987, "c": 8.471, "beta": 108.64}, "sites": [["K", "2a", 0, 0, 0], ["K", "2d", 0, 0.5, 0.5], ["K", "4g", 0, 0.3452, 0], ["Pa", "4h", 0, 0.1682, 0.5], ["Te", "4i", 0.2088, 0, 0.7144], ["Te", "8j", 0.2435, 0.1823, 0.2806]], "relaxed_in": "r²SCAN+rVV10", "starting_structure": "a calculated one from the Alexandria database"}, "values": {"refractive_index_at_long_wavelengths": 2.23, "electronic_permittivity": 4.96, "refractive_index_at_589_nm": 2.35, "refractive_index_at_589_nm_by_polarisation": {"perpendicular to the ab plane": 2.26, "along b": 2.39, "along a": 2.39}, "birefringence_at_long_wavelengths": 0.104, "birefringence_at_589_nm": 0.137, "abbe_number": null, "onset_of_direct_absorption_at_1_per_μm_eV": 3.01, "onset_above_band_gap_eV": 0.43, "onset_of_direct_absorption_at_10_per_μm_eV": 3.9, "direct_absorption_at_589_nm_per_μm": 0, "efficiency_of_an_ideal_solar_cell_0.5_μm_thick_by_direct_absorption_percent": 4.3}, "ground_state": {"method": "r²SCAN+rVV10", "program": "dft", "energy_above_hull_meV_per_atom": 0, "magnetic_order": "antiferromagnetic"}, "notes_on_the_results": {"notes": ["Every transition is moved up by 1.65 eV, which makes the least direct gap 2.58 eV, as in HSE06. That is also its band gap.", "The transition across r²SCAN+rVV10's least direct gap is forbidden or nearly so: its Kane energy 2|p|²/m is under 0.01 eV. The first transition at that point whose mean Kane energy is 1 eV or more lies 1.90 eV higher.", "Direct absorption that is under 1 per μm, but can still matter in a thick piece, begins at the least direct gap of 2.58 eV.", "Some polarisation reaches 1 per μm at 2.99 eV, and at 3.16 eV all of them do, a spread of 0.17 eV. The first polarisation lies at 6° from c and the last at 29° from c, 23° apart. In between, the strongest absorption falls back to 1.0 per μm, at 3.14 eV.", "Up to 10 eV, the mean ε₂, smoothed by 0.1 eV, has peaks of 7.9 at 4.7 eV, 6.4 at 7.6 eV and 6.4 at 8.4 eV.", "The mean index rises by 0.1096 from 656 to 486 nm, for an Abbe number of 12.3, which doesn't count, since the crystal absorbs at or near those wavelengths.", "Sunlight (AM1.5G) offers 5.3 mA/cm² above the band gap of 2.58 eV, of which a film 500 nm thick on a mirror, with no reflection at its front, absorbs 2.1. With only the radiative loss of a perfect absorber with that gap, a film's efficiency would be 4.3%. That is as uncertain as the absorption near the edge.", "The shift exceeds the gap that it corrects, so the strength of the absorption near the edge is uncertain. Where that absorption is strong, the index is uncertain too, even at long wavelengths. In a magnet one shift for all transitions is crude, and those within an ion's own shell, which colour many such crystals, are missing. With Pa, spin–orbit coupling could lower the edge by anything from almost nothing to about 1.2 eV, and no value from this spectrum is corrected for that. If p, d or f levels of Pa and Te form a band edge, spin–orbit coupling mixes them, which can brighten a weak or forbidden transition, though not one that parity forbids, and can shrink the spread between polarisations. r²SCAN+rVV10 misplaces the f levels of Pa, so the transitions from or to them are unreliable.", "The remaining notes are on the crystal's structure and ground state.", "The ground state's moments on protactinium are the spins alone, without the orbital moments that spin–orbit coupling brings. The real moments on protactinium, and their order, may be quite different, or they may vanish.", "The ground state's band edges weren't searched for again with spin–orbit coupling, so its gap with that may be too wide."]}, "run_times": {"this_property": ["HSE06 single point with band energies, 2 runs (24 atoms, 12 k-points, bands at 5 k-points, spin-polarised): 18 to 20 min each on 32 vCPUs (Intel Xeon).", "PBEsol+U single point, 2 runs (24 atoms, 4 k-points, spin-polarised): 22 s to 7.2 min each on 4 vCPUs (Intel Xeon).", "PBEsol+U search for the lowest filling of the orbitals (24 atoms, 4 k-points, spin-polarised, light settings): 6.2 min on 4 vCPUs (Intel Xeon).", "r²SCAN+rVV10 single point with independent-particle optics, 2 runs (24 atoms, 50 k-points, spin-polarised): 3.0 min (1 k-point for the optics, 89 empty bands) and 98 min (200 empty bands, k·p interpolation between the k-points) on 16 vCPUs (Intel Xeon).", "Together these used 48 vCPU-hours."]}}